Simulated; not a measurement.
{"title": "Selective deposition: MoO₂Cl₂ [dichlorodioxomolybdenum] on a layer of the inhibitor SiMe₃Cl [chlorotrimethylsilane] on bare Mo(110)", "layer": {"each_molecule_binds_by": "SiMe₃Cl → SiC₃H₉* + Cl*", "molecules_in_the_full_cell": 3, "molecules_per_nm2": 2.0, "note": "The layer is taken as given here, whether or not it would form and last at a process's temperature."}, "notation": "A star marks what is bound to the surface, and an inhibitor's group is written as its formula in square brackets.", "series": [{"series": "Selective deposition: MoO₂Cl₂ [dichlorodioxomolybdenum] on a layer of SiMe₃Cl [chlorotrimethylsilane] on each surface", "what_changes": "the surface"}, {"series": "Selective deposition: each precursor on a layer of SiMe₃Cl [chlorotrimethylsilane] on bare Mo(110)", "what_changes": "the precursor"}, {"series": "Selective deposition: MoO₂Cl₂ [dichlorodioxomolybdenum] on a layer of each inhibitor on bare Mo(110)", "what_changes": "the inhibitor"}], "method": {"slab": "The slab was cut from the bulk crystal, with 4 atomic layers. The lowest 2 are held at the bulk's places. Its pattern was then repeated in a wider cell. Learned potentials proposed the layer's packing. For this record DFT relaxed all but the 44 held atoms of the slab's 130 (Mo₈₈Si₃C₉H₂₇Cl₃), in a periodic cell of 12.96 by 13.34 Å at 117° (1.54 nm²) that is 25 Å high. Those atoms and that height are the full layer's.", "dft": "Plane-wave PAW DFT, with a cutoff of 540 eV (around which the plane waves fade out), a 2×2 mesh of k-points shifted from Γ by 0.5 and 0.5 of a step, Gaussian smearing of 0.2 eV and a dipole correction. Each gas is one molecule in a box, at the same cutoff. Structures were converged on r²SCAN+rVV10's own forces, to 0.05 eV/Å, or at worst 0.1, unless a doubt says otherwise, by our optimiser, in which a learned potential only chooses the next point. Each energy is then a single point with a search for lower electronic states, magnetic ones included. The values in optB88-vdW and rev-vdW-DF2 are such single points on r²SCAN+rVV10's structures, and not those methods' own minima or saddles.", "search": "The structures were proposed by the potential PET-MAD (PET-MAD-S 1.6, learned from r²SCAN without spin), with D3(BJ) added. For binding, the whole precursor was dropped on the layer from up to 32 starts, and the lowest were briefly annealed with the layer. A reaction's own start counts as bound too, unless the potential's way in to it has a hump that would hinder it. A lower start behind such a hump is noted, or listed as a reaction if it binds by over 1.8 eV. Each search's energies count from the lowest, in DFT, of a few forms of the layer alone, among them any lower one that it had itself made. These reactions were searched, unless a note says otherwise: the sort that is fastest on the clean face and up to two others, at the roomiest places that the layer leaves, and the likeliest of a few sorts of attack on the inhibitor. For each, the precursor was lowered into the layer from up to 32 starts, held with its bonds half made, and annealed. The lowest structures were climbed to saddles, or scanned along those bonds. Where the top was low, the precursor was also drawn back out by stages, to look for a higher point on its way in. DFT then converged the best path's top and its products, but didn't follow the path between them. A saddle has a negative curvature in DFT along the reacting bonds, and may have soft unstable motions besides. Where none was reached, the top is a structure that springs held, without the springs' energy, which can lie above or below the true saddle. Where the way in has a top too, the values are for the one whose free energy at 500 K is estimated to be higher, and each rate takes whichever is higher by its own method and temperature. A second learned potential also annealed some of the best structures, and its structure is used where DFT found that clearly lower. A lower pose or path, or another reaction altogether, may exist.", "states": "All of these are r²SCAN+rVV10's, unless a key names another method. An atom's number is its place in the cell, and a bonded neighbour is any atom within about 1.3 times the sum of the covalent radii, which at a saddle can be a mere contact. Energies count from the surface before the step, with any arriving gas far away. The dipole is the whole cell's, and is positive where its positive end is on top. The room above a site is the mean distance to the inhibitors' nearest heavy atom from points 1.5, 3 and 4.5 Å above it, each counted up to 6 Å. Positions are those of the precursor and the atoms that hold it, with the vacuum along +z.", "rates": "Rates are by transition-state theory, from each named method's energies on r²SCAN+rVV10's structures, with a value for each temperature. The spread is the range of the methods' logarithms. rev-vdW-DF2 and optB88-vdW are close kin, so their agreement shows little. Gases are ideal, with their translation, rigid rotation, symmetry number and spin. Vibrations from the clean face are r²SCAN+rVV10's harmonic ones for the same sort of state without the inhibitor, so they leave out any entropy that crowding takes. Estimated vibrations come from a rule of ours, which turns a gas's rigid motions into soft vibrations and is fitted to calculated ones, so their prefactors are only typical ones. On 919 calculated states, most of them outside that fit, it misses the free energy's thermal part by 12% on average (about 13-fold in a rate at 280 °C), and by far more with bulky ligands, so it's shifted to match a like calculated state where there is one. Every site is taken to cover 0.2 nm², to match the calculated one, to ignore its neighbours and to trap each molecule that strikes it while it's empty. Desorption follows from that by detailed balance. “At once” marks a constant over kT/h, about 10¹³ s⁻¹, where this theory fails and no spread is given. A reaction's rate is how fast an unreacted site is converted for good, if that were its only reaction. A product can fall back until its by-product leaves, or until a further step uses it up, which is assumed to take a second. Only the time that a site spends unreacted is counted, so a rate can exceed that step's. A reaction with no barrier, whose product lies below the bound molecule, is taken straight from the gas, with no wait as that molecule, so its rate is an upper limit. The rate includes the wait for a molecule, so it can't exceed the collisions, and methods that all reach that limit may still differ on the barrier. Tunnelling, other conformers and a weakly bound molecule's free gliding are left out, so the spread isn't the whole error. These are single steps on an ideal face, and not rates of growth."}, "known_errors": ["This method's transition states missed our check against measurements: r²SCAN+rVV10 put 18 of 19, mostly of small molecules on silicon and metals, lower against the gas than experiments do, and was off by 0.38 eV on average (76% of their mean size, or 3.7 decades in a rate at 250 °C), and rev-vdW-DF2 by 0.30 eV (59%). A second check judged r²SCAN+rVV10's mean errors by pass marks that we fixed beforehand. Its measurements are mostly of small molecules, and its desorptions mostly of weakly bound ones, near 200 K. The 55 free-energy barriers to desorption from metals were 22% off, mostly too high, which passes, but is no better than guessing one value for all (rev-vdW-DF2 was 30% off, mostly too low, and misses). Without Au and Ag r²SCAN+rVV10's error is 32%, which would miss. The 31 on bare oxides and graphite were 18% off, which passes (rev-vdW-DF2 was 29% off, and misses). The 20 prefactors of desorption were 1.5 decades off, mostly too high, which only just passes, but is no better than guessing one value for all. The 16 free-energy barriers to a first reaction on metals were 26% off, mostly too low, which misses (rev-vdW-DF2 was 26% off, mostly too low, and misses). The 14 free-energy barriers to a layer's decomposition on metals were 51% off, mostly too high, which misses, and is no better than guessing one value for all (rev-vdW-DF2 was 50% off, and misses). The worst was four times too high, in a perfect layer that left its fragments no free site, and 3 more layers gave no value. The 10 chances that a precursor reacts at a collision were 4.2 decades off, too high in 8, which misses, and is no better than guessing one value for all (rev-vdW-DF2 was 4.0 decades off, too high in 8, and misses). About half of those references are our estimates from the dose that saturates a face, whereas the calculation is for its best site. The 12 chances that H₂ or CH₄ reacts at a collision with a metal were 1.6 decades off, too high in 12, which passes (rev-vdW-DF2 was 1.0 decades off, too high in 10, and passes). The 43 full layers' densities were 27% off, which misses. On metals the outcome was right for 42 of 43 molecules that react on heating, and 18 of 27 that leave whole, which misses. Another 5 of its slowest cases hadn't ended. No rate was checked for a precursor of Mo, Ru or Hf, on a native oxide, or for any precursor on a layer.", "The layer is one packing in a small periodic cell, on an ideal slab, and a missing molecule repeats in every cell. A real layer has a range of gaps, and boundaries and dirt, and can spread aside to make room. A co-reactant can also change it, as by hydrolysing a silane's remaining ligands. So these numbers don't say whether a real film grows. No barrier in a layer has been checked against a measurement.", "Forty cases on layers were searched again, from another seed and with twice the effort. In r²SCAN+rVV10, 76 bound states moved by 0.06 eV on average (5% of the binding), and three were lower by 0.2 to 0.9 eV. 126 reactions' tops moved by 0.15 eV (13% of their mean distance from the gas's level): 12 were lower by 0.2 to 1.3 eV, and 14 higher by 0.2 to 1.0. So the fastest rate at 250 °C moved over a hundredfold on 17 of 75 faces. Both searches share their potentials and their rules for sites, and can miss the same path.", "Outside the rates, energies are electronic ones, extrapolated to no smearing, with no zero-point, thermal or entropy terms and no spin–orbit coupling. They hold for this slab and coverage, and the slab's size wasn't varied for this case.", "These are calculated steps on ideal slabs, and no forecast of whether or where a film grows, even where the methods agree. A rule that we built on such steps called 22 of 50 published cases of selective deposition rightly (44%), where always saying “no selectivity” gets 25."], "on_the_full_layer": {"the_layer_alone": {"room_above_the_roomiest_site_Å": 2.8, "work_function_eV": 3.57, "dipole_e_Å": 1.09}, "binding": {"doubts": ["Some of these results are doubtful; see the notes after them."], "value": {"quantity": "adsorption energy of the whole precursor, which is negative where it binds", "eV": {"r²SCAN+rVV10": -4.15, "optB88-vdW": -3.64, "rev-vdW-DF2": -3.67}, "agreement": "The slab's 3 methods with dispersion agree on the sign, and span 0.51 eV, or 12% of r²SCAN+rVV10's value."}, "held_by": "bonding of its Mo to the face's Mo, bonding of its O to the face's Mo and bonding of its Cl to the face's Mo", "shortest_distances_Å": {"its O to the face's Mo": 2.06, "its Mo to the face's Mo": 2.57}, "height_of_its_Mo_above_the_undisturbed_layer's_highest_heavy_atom_Å": -1.4, "bader_charge_of_the_bound_molecule_e": -2.05, "notes_on_the_results": {"doubts": ["The search moved inhibitors by up to 4.6 Å across the face, and the energies include that. No barrier to those moves was calculated, so the layer may block more than this shows."]}}, "reactions": [{"sort": "scission of its Mo–Cl bond", "equation": "MoO₂Cl₂ → MoO₂Cl* + Cl*", "outcome": "DFT converged a saddle.", "doubts": ["Some of these results are doubtful; see the notes after them."], "values": [{"quantity": "energy of the saddle, from the layer and the gas apart", "eV": {"r²SCAN+rVV10": -4.0, "optB88-vdW": -3.52, "rev-vdW-DF2": -3.52}, "agreement": "The slab's 3 methods with dispersion agree on the sign, and span 0.48 eV, or 12% of r²SCAN+rVV10's value."}, {"quantity": "barrier, from the bound precursor to the saddle", "eV": {"r²SCAN+rVV10": 0.15, "optB88-vdW": 0.11, "rev-vdW-DF2": 0.15}, "agreement": "The slab's 3 methods with dispersion span 0.04 eV, or 27% of r²SCAN+rVV10's value."}, {"quantity": "reaction energy with all the products on the surface, from the layer and the gas apart", "eV": {"r²SCAN+rVV10": -4.41, "optB88-vdW": -3.93, "rev-vdW-DF2": -3.91}, "agreement": "The slab's 3 methods with dispersion agree on the sign, and span 0.50 eV, or 11% of r²SCAN+rVV10's value."}], "states": [{"state": "the reaction's top", "energy_eV": -4.0, "lengths_Å": {"Mo131–Cl134": 2.79, "Mo131–Mo80": 2.62, "Cl134–Mo75": 2.52}, "height_of_its_Mo_above_the_undisturbed_layer's_highest_heavy_atom_Å": -1.4, "bonded_neighbours_Å": {"Mo75": "Cl134 2.52, 10 Mo at 2.65 to 3.19", "Mo80": "Cl134 2.56, 11 Mo at 2.62 to 3.21", "Mo131": "O132 1.82, O133 2.09, Cl135 2.37, Cl134 2.79, Mo74 2.58, Mo80 2.62, Mo85 2.92, Mo70 2.99", "Cl134": "Mo75 2.52, Mo80 2.56, Mo131 2.79"}, "bader_charges_e": {"Mo75": 0.14, "Mo80": 0.18, "Mo131": 1.35, "Cl134": -0.63}, "work_function_eV": 4.16, "dipole_e_Å": 0.58}, {"state": "the products on the surface", "energy_eV": -4.41, "lengths_Å": {"Mo131–Cl134": 3.63, "Mo131–Mo80": 2.56, "Cl134–Mo75": 2.43}, "height_of_its_Mo_above_the_undisturbed_layer's_highest_heavy_atom_Å": -1.5, "bonded_neighbours_Å": {"Mo75": "Cl134 2.43, 10 Mo at 2.62 to 3.22", "Mo80": "11 Mo at 2.56 to 3.18, Cl134 2.73", "Mo131": "O132 1.83, O133 2.09, Cl135 2.35, Mo74 2.53, Mo80 2.56, Mo85 2.86, Mo70 3.02", "Cl134": "Mo75 2.43, Mo76 2.57, Mo80 2.73"}, "bader_charges_e": {"Mo75": 0.17, "Mo80": 0.18, "Mo131": 1.21, "Cl134": -0.64}, "work_function_eV": 4.13, "dipole_e_Å": 0.6}], "positions_Å": {"the reaction's top": "Mo70 3.40 6.00 12.60; Mo73 1.17 8.11 12.68; Mo74 0.69 5.38 12.51; Mo75 5.72 3.81 12.62; Mo80 3.08 3.24 12.61; Mo85 0.40 2.74 12.71; Mo131 1.85 4.42 14.61; O132 0.61 3.09 14.70; O133 1.88 6.40 13.93; Cl134 4.45 3.45 14.77; Cl135 2.29 5.20 16.80"}, "notes_on_the_results": {"doubts": ["Its saddle wasn't followed down to the reactants and the products.", "The search moved inhibitors by up to 4.6 Å across the face, and the energies include that. No barrier to those moves was calculated, so the layer may block more than this shows."]}}], "not_searched": ["No further reaction was searched, since in the learned potential the precursor reacts freely with the face itself."], "note_on_the_rates": "The bound precursor hardly leaves at these temperatures, so its metal is taken up however slowly it then reacts.", "rates": {"celsius": [250, 400, 550], "gas_pressure_Pa": 10, "log10_collisions_with_a_site_per_second": [4.2, 4.2, 4.1], "the_whole_molecule": {"vibrations": "estimated", "entropy_of_adsorption_J_per_mol_K_at_400_C_and_1_bar": -196, "desorption": {"log10_prefactor_per_second_at_400_C": 18.2, "arrhenius_activation_energy_eV_at_400_C": {"r²SCAN+rVV10": 4.04, "rev-vdW-DF2": 3.55, "optB88-vdW": 3.52}, "log10_rate_constant_per_second": {"r²SCAN+rVV10": [-20.8, -12.1, -6.6], "rev-vdW-DF2": [-16.1, -8.4, -3.6], "optB88-vdW": [-15.8, -8.2, -3.4], "spread": [5.0, 3.9, 3.2]}}, "log10_share_of_sites_taken_if_it_did_not_react": {"r²SCAN+rVV10": [0.0, 0.0, 0.0], "rev-vdW-DF2": [0.0, 0.0, 0.0], "optB88-vdW": [0.0, 0.0, 0.0], "spread": [0.0, 0.0, 0.0]}}, "reactions": [{"equation": "MoO₂Cl₂ → MoO₂Cl* + Cl*", "note": "By r²SCAN+rVV10 at 250 °C its product mostly falls back, so its rate rests on the assumed further step, and would be higher if that is quicker.", "vibrations": "from the clean face and estimated", "over_its_transition_state_from_the_bound_molecule": {"log10_prefactor_per_second_at_400_C": 13.2, "arrhenius_activation_energy_eV_at_400_C": {"r²SCAN+rVV10": 0.21, "rev-vdW-DF2": 0.21, "optB88-vdW": 0.17}, "log10_rate_constant_per_second": {"r²SCAN+rVV10": [11.2, 11.7, 12.0], "rev-vdW-DF2": [11.2, 11.7, 12.0], "optB88-vdW": [11.6, 12.0, 12.2], "spread": [0.4, 0.3, 0.2]}}, "log10_reverse_rate_constant_per_second": {"r²SCAN+rVV10": [8.7, 9.7, 10.3], "rev-vdW-DF2": [8.9, 9.9, 10.5], "optB88-vdW": [8.8, 9.7, 10.4], "spread": [0.2, 0.2, 0.2]}, "log10_rate_of_first_reaching_its_product_per_site_per_second": {"r²SCAN+rVV10": [4.2, 4.2, 4.1], "rev-vdW-DF2": [4.2, 4.2, 4.1], "optB88-vdW": [4.2, 4.2, 4.1], "spread": [0.0, 0.0, 0.0]}, "log10_rate_per_site_per_second": {"r²SCAN+rVV10": [2.5, 2.0, 1.6], "rev-vdW-DF2": [2.3, 1.8, 1.5], "optB88-vdW": [2.8, 2.2, 1.8], "spread": [0.5, 0.4, 0.3]}}]}}, "on_the_layer_with_one_molecule_missing": {"the_layer_alone": {"room_above_the_roomiest_site_Å": 4.2, "work_function_eV": 3.84, "dipole_e_Å": 0.87}, "binding": {"value": {"quantity": "adsorption energy of the whole precursor, which is negative where it binds", "eV": {"r²SCAN+rVV10": -5.47, "optB88-vdW": -4.89, "rev-vdW-DF2": -4.89}, "agreement": "The slab's 3 methods with dispersion agree on the sign, and span 0.58 eV, or 11% of r²SCAN+rVV10's value."}, "held_by": "bonding of its Mo to the face's Mo, bonding of its O to the face's Mo and bonding of its Cl to the face's Mo", "shortest_distances_Å": {"its Mo to the face's Mo": 2.47}, "height_of_its_Mo_above_the_undisturbed_layer's_highest_heavy_atom_Å": -1.5, "bader_charge_of_the_bound_molecule_e": -2.54}, "reactions": [{"sort": "scission of its Mo–Cl bond", "equation": "MoO₂Cl₂ → MoO₂Cl* + Cl*", "outcome": "No barrier to the change of bonds was calculated, since in the learned potential this path's top lay over 0.4 eV under the gas, and the precursor didn't stay whole at its start.", "values": [{"quantity": "reaction energy with all the products on the surface, from the layer and the gas apart", "eV": {"r²SCAN+rVV10": -5.72, "optB88-vdW": -5.08, "rev-vdW-DF2": -5.09}, "agreement": "The slab's 3 methods with dispersion agree on the sign, and span 0.64 eV, or 11% of r²SCAN+rVV10's value."}], "states": [{"state": "the products on the surface", "energy_eV": -5.72, "lengths_Å": {"Mo117–Cl120": 3.93, "Cl120–Mo81": 2.5}, "height_of_its_Mo_above_the_undisturbed_layer's_highest_heavy_atom_Å": -1.5, "bonded_neighbours_Å": {"Mo81": "O119 2.14, Cl120 2.50, 11 Mo at 2.68 to 3.23", "Mo117": "O118 2.09, O119 2.12, Cl121 2.29, Mo80 2.49, Mo76 2.62, Mo81 2.82, Mo75 2.91", "Cl120": "Mo81 2.50, Mo82 2.54, Mo86 2.60"}, "bader_charges_e": {"Mo81": 0.46, "Mo117": 0.95, "Cl120": -0.62}, "work_function_eV": 4.04, "dipole_e_Å": 0.68}], "positions_Å": {"the products on the surface": "Mo71 8.04 1.72 12.73; Mo75 5.77 3.77 12.69; Mo76 5.41 1.04 12.46; Mo77 4.91 -1.57 12.68; Mo80 3.08 3.20 12.63; Mo81 2.71 0.55 12.77; Mo82 2.20 -2.20 12.59; Mo86 -0.07 -0.05 12.70; Mo117 4.25 2.12 14.54; O118 6.27 2.20 13.99; O119 4.41 0.07 13.98; Cl120 1.58 -0.76 14.58; Cl121 3.43 3.12 16.43"}}, {"sort": "the reaction of a pose as DFT relaxed it", "equation": "MoO₂Cl₂ → its products* (Mo–Cl parted)", "outcome": "A pose that the learned potential had reached from the gas, with springs keeping the precursor whole, reacted as DFT relaxed it. No barrier before that pose was searched for.", "values": [{"quantity": "reaction energy with all the products on the surface, from the layer and the gas apart", "eV": {"r²SCAN+rVV10": -5.19, "optB88-vdW": -4.77, "rev-vdW-DF2": -4.72}, "agreement": "The slab's 3 methods with dispersion agree on the sign, and span 0.47 eV, or 9% of r²SCAN+rVV10's value."}], "states": [{"state": "the products on the surface", "energy_eV": -5.19, "height_of_its_Mo_above_the_undisturbed_layer's_highest_heavy_atom_Å": -1.5, "bonded_neighbours_Å": {"Mo117": "O118 1.90, O119 2.04, Mo76 2.45, Mo81 2.54, Mo77 3.00, Mo80 3.27, Cl120 2.50, Cl121 2.62"}, "bader_charges_e": {"Mo117": 1.22}, "work_function_eV": 3.88, "dipole_e_Å": 0.82}]}], "not_searched": ["No further reaction was searched, since in the learned potential the precursor reacts freely with the face itself."], "note_on_the_rates": "The bound precursor hardly leaves at these temperatures, so its metal is taken up however slowly it then reacts.", "rates": {"celsius": [250, 400, 550], "gas_pressure_Pa": 10, "log10_collisions_with_a_site_per_second": [4.2, 4.2, 4.1], "the_whole_molecule": {"vibrations": "estimated", "entropy_of_adsorption_J_per_mol_K_at_400_C_and_1_bar": -196, "desorption": {"log10_prefactor_per_second_at_400_C": 18.2, "arrhenius_activation_energy_eV_at_400_C": {"r²SCAN+rVV10": 5.35, "rev-vdW-DF2": 4.78, "optB88-vdW": 4.77}, "log10_rate_constant_per_second": {"r²SCAN+rVV10": [-33.4, -21.9, -14.6], "rev-vdW-DF2": [-27.9, -17.6, -11.1], "optB88-vdW": [-27.9, -17.6, -11.1], "spread": [5.5, 4.3, 3.5]}}, "log10_share_of_sites_taken_if_it_did_not_react": {"r²SCAN+rVV10": [0.0, 0.0, 0.0], "rev-vdW-DF2": [0.0, 0.0, 0.0], "optB88-vdW": [0.0, 0.0, 0.0], "spread": [0.0, 0.0, 0.0]}}, "reactions": [{"equation": "MoO₂Cl₂ → MoO₂Cl* + Cl*", "note": "No barrier was found on the path to its product, so its rate is an upper limit.", "vibrations": "from the clean face and estimated", "log10_chance_that_a_colliding_molecule_reacts_before_it_leaves": {"r²SCAN+rVV10": [0.0, 0.0, 0.0], "rev-vdW-DF2": [0.0, 0.0, 0.0], "optB88-vdW": [0.0, 0.0, 0.0], "spread": [0.0, 0.0, 0.0]}, "log10_rate_per_site_per_second_if_it_were_the_only_reaction": {"r²SCAN+rVV10": [4.2, 4.2, 4.1], "rev-vdW-DF2": [4.2, 4.2, 4.1], "optB88-vdW": [4.2, 4.2, 4.1], "spread": [0.0, 0.0, 0.0]}}, {"equation": "MoO₂Cl₂ → its products* (Mo–Cl parted)", "note": "No barrier was found on the path to its product. By r²SCAN+rVV10 at 250 °C its product mostly falls back, so its rate rests on the assumed further step, and would be higher if that is quicker.", "vibrations": "estimated", "log10_rate_per_site_per_second_if_it_were_the_only_reaction": {"r²SCAN+rVV10": [-2.7, -2.1, -1.7], "rev-vdW-DF2": [-1.6, -1.2, -1.0], "optB88-vdW": [-1.1, -0.9, -0.7], "spread": [1.6, 1.2, 1.0]}}]}}, "run_times": ["annealing of the layer with the learned potential PET-MAD and D3(BJ), 2 runs (116 to 130 atoms): 254 to 275 s each on 16 vCPUs (AMD EPYC).", "search for the precursor's poses on the layer with the learned potential PET-MAD and D3(BJ), 2 runs (121 to 135 atoms): 491 to 642 s each on 16 vCPUs (AMD EPYC).", "search for the precursor's reaction in the layer with the learned potential PET-MAD and D3(BJ), 2 runs (121 to 135 atoms): 1,394 to 1,979 s each on 16 vCPUs (AMD EPYC).", "r²SCAN+rVV10 relaxation of a molecule in the DFT code, with the learned potential PET-MAD choosing the steps (5 atoms): 22 s on 8 vCPUs (AMD EPYC).", "r²SCAN+rVV10 single point of a molecule in the DFT code, with a search for lower electronic states (5 atoms): 33 s on 8 vCPUs (AMD EPYC).", "r²SCAN+rVV10 relaxation, with the learned potential PET-MAD choosing the steps, 11 runs (116 to 135 atoms): 66 to 683 s each on 16 vCPUs (AMD EPYC, Intel Xeon).", "anneals by molecular dynamics, and relaxations with a learned potential, and not DFT, 3 runs (121 to 135 atoms): 131 to 173 s each on one shared H100.", "r²SCAN+rVV10 single point, with a search for lower electronic states, 9 runs (116 to 135 atoms): 869 to 4,238 s each on 16 vCPUs (AMD EPYC, Intel Xeon).", "r²SCAN+rVV10 relaxation, with the learned potential PET-MAD choosing the steps (135 atoms): 599 s on 32 vCPUs (AMD EPYC).", "r²SCAN+rVV10 single point, with a search for lower electronic states (135 atoms): 372 s on 32 vCPUs (AMD EPYC).", "r²SCAN+rVV10 search for a saddle in the DFT code, with the learned potential PET-MAD choosing the steps, 2 runs (135 atoms): 473 to 876 s each on 16 vCPUs (AMD EPYC).", "rev-vdW-DF2 single point, with a search for lower electronic states, 8 runs (116 to 135 atoms): 415 to 1,671 s each on 16 vCPUs (AMD EPYC, Intel Xeon).", "optB88-vdW single point, with a search for lower electronic states, 8 runs (116 to 135 atoms): 423 to 738 s each on 16 vCPUs (AMD EPYC, Intel Xeon).", "rev-vdW-DF2 single point of a molecule in the DFT code, with a search for lower electronic states (5 atoms): 16 s on 8 vCPUs (AMD EPYC).", "optB88-vdW single point of a molecule in the DFT code, with a search for lower electronic states (5 atoms): 15 s on 8 vCPUs (AMD EPYC).", "rev-vdW-DF2 single point, with a search for lower electronic states (135 atoms): 404 s on 32 vCPUs (Intel Xeon).", "optB88-vdW single point, with a search for lower electronic states (135 atoms): 459 s on 32 vCPUs (Intel Xeon)."]}